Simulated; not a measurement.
{"formula": "Ca2Ru2Ga2C", "space_group": "C2/m", "property": "electric field gradients and quadrupole couplings", "method": {"name": "r²SCAN", "program": "dft", "known_error": "In our tests on 74 crystals, 83 quadrupole couplings of various elements lay typically 10% from the measured ones, and within 25% four times in five, though small ones can be far off."}, "notes": ["The gradients are for atoms at rest. Vzz is the tensor's principal value of largest size. A coupling is the size of eQVzz/h, for the isotope's tabulated quadrupole moment Q (Stone, IAEA, INDC(NDS)-0833, 2021)."], "caution": "Some of these results are doubtful; see the notes after them.", "values": {"sites": {"Ca": {"Vzz_1e21_V_per_m2": -0.68, "asymmetry": 0.3, "isotope": "43Ca", "quadrupole_coupling_size_MHz": 0.667, "highest_NQR_line_MHz": 0.142}, "Ru": {"Vzz_1e21_V_per_m2": 5.94, "asymmetry": 0.63, "isotope": "101Ru", "quadrupole_coupling_size_MHz": 66.1, "highest_NQR_line_MHz": 18.6}, "Ga": {"Vzz_1e21_V_per_m2": 5.97, "asymmetry": 0.7, "Vzz_axis": "at 62° to its shortest bond (to Ru)", "isotope": "69Ga", "quadrupole_coupling_size_MHz": 24.7, "highest_NQR_line_MHz": 13.3}, "C": {"Vzz_1e21_V_per_m2": -3.16, "asymmetry": 0.38}}}, "structure": {"cell": {"a": 11.111, "b": 4.148, "c": 7.277, "beta": 129.81}, "sites": [["Ca", "4i", 0.4351, 0, 0.7045], ["Ru", "4i", 0.196, 0, 0.0865], ["Ga", "4i", 0.156, 0, 0.7066], ["C", "2a", 0, 0, 0]], "relaxed_in": "r²SCAN", "starting_structure": "a calculated one from the Alexandria database"}, "ground_state": {"method": "r²SCAN", "program": "dft", "energy_above_hull_meV_per_atom": 0, "magnetic_order": "none"}, "notes_on_the_results": {"notes": ["By Löwdin's projections, Ga's p orbital along the axis of Vzz holds 0.76 electrons, and the two across it 0.84 each on average. These counts move charge from anions to cations, so they compare only between sites with like neighbours, and to about 0.03 electron. In our tests an imbalance of under 0.2 electron followed the gradient poorly.", "At Ca, Ru and C, a coarser mesh of k-points may change the gradient by up to a quarter, or by 0.04 × 10²¹ V/m² where it is small."]}, "run_times": {"this_property": ["r²SCAN single point with electric field gradients, 2 runs (7 atoms): 18 s (1,512 k-points) and 31 s (3,200 k-points) on 16 vCPUs (AMD EPYC).", "r²SCAN single point (7 atoms, 720 k-points): 11 s on 16 vCPUs (AMD EPYC).", "Together these used 16 vCPU-minutes."]}}